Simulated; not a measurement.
{"material": "YSn₃ on BAs(001)", "family": "metallic compounds on III–V and II–VI semiconductors", "design": {"semiconductor": "BAs", "face": "(001)", "contact": "YSn3"}, "name": "YSn₃ on BAs(001)", "semiconductor": "BAs", "semiconductor_face": "(001)", "contact": "YSn3", "contact_structure": "relaxed from COD 4343790", "contact_space_group": "Pm-3m", "spin": "none, so any magnetic order is left out", "terminating_element": null, "segregated_element": null, "method": "Periodic cells of alternating semiconductor and contact, each with two interfaces and its own orientation of the contact, which takes the strain. The learned potential PET-MAD chose each cell's endings and arrangement. Our DFT code then relaxed all but the semiconductor's middle in r²SCAN (PAW, 480 eV). A barrier joins r²SCAN's Fermi level to the bulk's HSE06 band edges through the electrostatic potential in that middle, with spin–orbit coupling in the valence edge. It and the interface energy are means of the cell's two interfaces. The interface energy is against the bulk semiconductor and the strained contact, whose strain energy is the learned potential's, at the chemical potentials given, which are in the middle of any range that is left free, and against the pure element for any added atoms. That with no reservoir has each cell at the potentials that favour it least, of those that the two crystals allow. A relaxation has settled once its forces are under 0.12 eV/Å and the next step promises under 0.03 eV, or once they are under 0.35 eV/Å and two steps have gained under 0.03 eV.", "check_against_measurements": {"summary": "This method failed its comparison with measurements on such contacts. Against 47 published barriers of cleanly laid contacts on III–V crystals, nearly all pure metals and two on an antimony-covered face, it was 0.30 eV off (root mean square), and 0.19 eV too low on average. The difference between two contacts on one crystal was 0.22 eV off, which is worse than the 0.17 eV of predicting none, though the difference between two semiconductors under one metal did beat that. These compounds, the ordered alloys and interface energies are unchecked. So these values are this method's, and aren't known to be a real contact's.", "properties": {}}, "notes": ["arsenic's chemical potential is against its layers as r²SCAN relaxed them, which lie much further apart than in grey arsenic", "every interface is clean and at 0 K; the search lets the outer 3 to 4 Å of each crystal mix, which for a reactive metal can take up most or all of the contact, as that may be only 11 Å thick", "the search is short and can miss the lowest arrangement, and the barriers have no image lowering or band bending", "the k-mesh is shifted to leave out the zone's centre, so states at a band's very edge aren't sampled; a negative barrier means that the Fermi level lies in the band, and its size is rough", "VASP supplied the band edges' small steps from the k-mesh to the true extrema, and the spin–orbit shift"], "caution": "Some of these results are doubtful; see the notes after them.", "electron_barrier_eV": 0.88, "hole_barrier_eV": 0.88, "hse06_band_gap_eV": 1.76, "interface_energy_J_per_m2": -0.04, "interface_energy_with_no_reservoir_J_per_m2": 0.97, "values_are": "means over the cells", "cells_without_a_result": 0, "barrier_standard_error_eV": 0.14, "barrier_standard_error_is": "from the 0.14 eV by which such a contact's cells usually scatter", "chemical_potentials_against_the_elements_eV": {"B": -0.1, "As": -0.1, "Y": -1.0, "Sn": -0.33}, "cells": [{"contact_face": "(100)", "contact_strains_percent": [1.9, 1.9], "area_angstrom2": 45.8, "formula": "As36B32Sn17Y11", "electron_barrier_eV": 0.88, "hole_barrier_eV": 0.88, "interface_energy_J_per_m2": -0.04, "rough_electron_barriers_at_the_semiconductors_upper_and_lower_faces_from_the_field_in_its_middle_eV": [0.82, 0.94], "k_mesh": [4, 4, 1], "largest_force_eV_per_angstrom": 0.212, "relaxation_settled": true, "thickest_mixed_layer_angstrom": 0.0, "contact_atoms": 28, "contact_atoms_over_3.6_angstrom_from_the_semiconductors": 20, "structure_from_the_learned_potential": {"lattice_angstrom": [[6.769, 0.0, 0.0], [0.0, 6.769, 0.0], [1.936, -0.005, 36.751]], "species": ["Sn", "Sn", "Sn", "Sn", "Y", "Sn", "Y", "Y", "As", "As", "As", "As", "B", "B", "B", "B", "As", "As", "As", "As", "B", "B", "B", "B", "As", "As", "As", "As", "B", "B", "B", "B", "As", "As", "As", "As", "B", "B", "B", "B", "As", "As", "As", "As", "B", "B", "B", "B", "As", "As", "As", "As", "B", "B", "B", "B", "As", "As", "As", "As", "B", "B", "B", "B", "As", "As", "As", "As", "B", "B", "B", "B", "As", "As", "As", "As", "Y", "Y", "Y", "Y", "Sn", "Sn", "Sn", "Sn", "Y", "Y", "Sn", "Sn", "Sn", "Sn", "Sn", "Sn", "Y", "Y", "Sn", "Sn"], "cartesian_positions_angstrom": [[1.538, 1.518, -13.4], [1.52, 5.257, -13.395], [4.766, 5.263, -13.283], [4.764, 1.501, -13.28], [6.646, 3.381, -11.553], [3.232, 3.391, -11.077], [1.714, 0.005, -10.546], [5.102, 6.761, -10.415], [0.018, 4.912, -9.04], [0.017, 1.849, -9.037], [3.376, 1.694, -8.93], [3.371, 5.075, -8.926], [5.107, 5.084, -7.792], [5.107, 1.687, -7.79], [1.672, 1.692, -7.77], [1.668, 5.078, -7.77], [5.097, 0.001, -6.585], [1.67, 0.001, -6.579], [5.084, 3.387, -6.575], [1.692, 3.386, -6.558], [3.389, 3.386, -5.387], [3.384, 6.769, -5.402], [0.0, 3.386, -5.381], [-0.002, 6.77, -5.368], [3.387, 5.079, -4.192], [3.387, 1.693, -4.193], [-0.001, 5.076, -4.182], [-0.001, 1.697, -4.182], [5.077, 1.692, -2.992], [5.077, 5.077, -2.992], [1.692, 1.692, -2.992], [1.692, 5.077, -2.992], [5.077, 3.384, -1.795], [5.077, 6.769, -1.795], [1.692, 3.384, -1.795], [1.692, 6.769, -1.795], [0.0, 6.769, -0.598], [0.0, 3.384, -0.598], [3.384, 6.769, -0.598], [3.384, 3.384, -0.598], [0.0, 1.692, 0.598], [0.0, 5.077, 0.598], [3.384, 1.692, 0.598], [3.384, 5.077, 0.598], [1.692, 5.077, 1.795], [1.692, 1.692, 1.795], [5.077, 5.077, 1.795], [5.077, 1.692, 1.795], [1.692, 6.769, 2.992], [1.692, 3.384, 2.992], [5.077, 6.769, 2.992], [5.077, 3.384, 2.992], [3.384, 3.383, 4.187], [3.384, 6.768, 4.187], [-0.001, 3.383, 4.187], [-0.0, 6.768, 4.187], [3.384, 5.076, 5.384], [3.384, 1.691, 5.384], [-0.0, 5.076, 5.383], [-0.0, 1.691, 5.383], [5.076, 1.689, 6.582], [5.076, 5.076, 6.581], [1.691, 1.691, 6.582], [1.691, 5.074, 6.582], [5.075, 3.383, 7.76], [1.69, -0.002, 7.762], [5.075, -0.002, 7.772], [1.691, 3.383, 7.771], [6.759, 3.384, 8.961], [3.39, 3.383, 8.962], [3.375, -0.001, 8.964], [0.005, -0.001, 8.965], [6.766, 1.692, 10.186], [6.765, 5.073, 10.186], [3.383, 5.074, 10.186], [3.382, 1.692, 10.186], [1.691, 6.764, 11.81], [5.076, 3.379, 11.82], [1.692, 3.379, 12.011], [5.077, 6.764, 12.011], [3.388, 5.081, 14.169], [0.004, 1.688, 14.172], [3.392, 1.686, 14.171], [0.009, 5.08, 14.174], [5.073, -0.006, 16.516], [1.711, 3.38, 16.503], [1.697, -0.002, 16.594], [5.094, 3.379, 16.61], [6.792, 1.726, 18.786], [3.376, 5.04, 18.802], [0.033, 5.035, 18.785], [3.385, 1.724, 18.804], [5.116, -0.013, 20.947], [1.691, 3.383, 21.161], [1.702, -0.001, 21.133], [5.09, 3.376, 21.079]]}, "structure_relaxed_in_r2scan": {"lattice_angstrom": [[6.769, 0.0, 0.0], [0.0, 6.769, 0.0], [1.783, -0.004, 37.146]], "species": ["Sn", "Sn", "Sn", "Sn", "Y", "Sn", "Y", "Y", "As", "As", "As", "As", "B", "B", "B", "B", "As", "As", "As", "As", "B", "B", "B", "B", "As", "As", "As", "As", "B", "B", "B", "B", "As", "As", "As", "As", "B", "B", "B", "B", "As", "As", "As", "As", "B", "B", "B", "B", "As", "As", "As", "As", "B", "B", "B", "B", "As", "As", "As", "As", "B", "B", "B", "B", "As", "As", "As", "As", "B", "B", "B", "B", "As", "As", "As", "As", "Y", "Y", "Y", "Y", "Sn", "Sn", "Sn", "Sn", "Y", "Y", "Sn", "Sn", "Sn", "Sn", "Sn", "Sn", "Y", "Y", "Sn", "Sn"], "cartesian_positions_angstrom": [[1.686, 1.564, -13.447], [1.684, 5.203, -13.447], [4.932, 5.227, -13.37], [4.924, 1.536, -13.362], [6.732, 3.382, -11.511], [3.336, 3.391, -11.031], [1.71, 0.0, -10.508], [5.076, 6.759, -10.374], [0.02, 4.942, -9.064], [0.018, 1.821, -9.066], [3.369, 1.71, -8.942], [3.366, 5.06, -8.935], [5.106, 5.084, -7.81], [5.105, 1.682, -7.811], [1.664, 1.688, -7.785], [1.663, 5.077, -7.781], [5.099, -0.001, -6.592], [1.668, -0.001, -6.583], [5.088, 3.383, -6.605], [1.679, 3.382, -6.584], [3.386, 3.383, -5.405], [3.385, 6.768, -5.405], [-0.003, 3.383, -5.386], [-0.002, 6.769, -5.369], [3.387, 5.077, -4.199], [3.387, 1.69, -4.199], [-0.003, 5.075, -4.185], [-0.003, 1.693, -4.184], [5.077, 1.692, -2.992], [5.077, 5.077, -2.992], [1.692, 1.692, -2.992], [1.692, 5.077, -2.992], [5.077, 3.384, -1.795], [5.077, 6.769, -1.795], [1.692, 3.384, -1.795], [1.692, 6.769, -1.795], [0.0, 6.769, -0.598], [0.0, 3.384, -0.598], [3.384, 6.769, -0.598], [3.384, 3.384, -0.598], [0.0, 1.692, 0.598], [0.0, 5.077, 0.598], [3.384, 1.692, 0.598], [3.384, 5.077, 0.598], [1.692, 5.077, 1.795], [1.692, 1.692, 1.795], [5.077, 5.077, 1.795], [5.077, 1.692, 1.795], [1.692, 6.769, 2.992], [1.692, 3.384, 2.992], [5.077, 6.769, 2.992], [5.077, 3.384, 2.992], [3.385, 3.384, 4.189], [3.384, 6.769, 4.189], [0.0, 3.384, 4.189], [0.0, 6.769, 4.189], [3.385, 5.076, 5.387], [3.385, 1.692, 5.387], [-0.0, 5.076, 5.387], [-0.0, 1.692, 5.387], [5.077, 1.691, 6.585], [5.077, 5.077, 6.585], [1.692, 1.693, 6.584], [1.692, 5.075, 6.583], [5.076, 3.384, 7.781], [1.694, -0.001, 7.775], [5.078, -0.001, 7.783], [1.691, 3.384, 7.784], [6.766, 3.384, 8.988], [3.383, 3.384, 8.988], [3.384, -0.001, 8.983], [0.007, -0.001, 8.982], [6.774, 1.687, 10.211], [6.774, 5.08, 10.211], [3.384, 5.079, 10.211], [3.384, 1.688, 10.211], [1.686, 6.767, 11.819], [5.091, 3.383, 11.779], [1.706, 3.383, 11.922], [5.07, 6.768, 11.915], [3.4, 5.064, 14.21], [-0.01, 1.708, 14.213], [3.402, 1.702, 14.21], [-0.007, 5.059, 14.213], [5.094, -0.011, 16.699], [1.731, 3.375, 16.636], [1.705, -0.007, 16.714], [5.105, 3.376, 16.766], [6.82, 1.714, 19.01], [3.371, 5.047, 19.018], [0.053, 5.042, 19.011], [3.374, 1.71, 19.017], [5.102, -0.006, 21.257], [1.696, 3.377, 21.398], [1.707, -0.006, 21.417], [5.09, 3.379, 21.389]]}}], "notes_on_the_results": {"notes": ["in cell 1 the two interfaces together are rich in the semiconductor's anions, as the search could choose among a face's endings and add atoms; a real contact with fewer to draw on could have another barrier", "a negative interface energy may mean that the two crystals gain by reacting, or may come from where a free chemical potential was put in its range. The barrier is that of the arrangements found, and another search could give a different one", "the search could add or remove atoms at the chemical potentials given, as if from a reservoir, and the interface energy includes what that gained; had the two crystals been their only source, with pure elements left over, the same cells would give 0.97 J/m², or less if those elements reacted in turn"]}, "run_times": ["structure search with the learned potential PET-MAD (96 atoms): 596 s on 16 vCPUs (AMD EPYC).", "r²SCAN relaxation in our DFT code (96 atoms): 340 s on 16 vCPUs (Intel Xeon).", "r²SCAN single point in our DFT code (96 atoms): 287 s on 16 vCPUs (Intel Xeon)."]}